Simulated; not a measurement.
{"formula": "Ca2Pd2Sn", "space_group": "Fdd2", "property": "relaxed structure and formation energy", "method": {"name": "r²SCAN", "program": "dft", "known_error": "On alloys and other crystals with few anions or none in our tests, it missed measured formation enthalpies by 0.05 eV per atom and volumes by 1.5% on average. Its competing phases and elements may have used any of our builds. Put on one zero, their energies agreed within 0.13 meV per atom in nine of ten, but about one magnetic run in fifty ended in another state."}, "notes": ["A learned potential took the relaxation's first steps, and DFT finished it. No distortion of lower symmetry was looked for, except any that an order of spins or orbitals brings, so the crystal may be unstable against one.", "The values with spin–orbit coupling rest on a further run, with no atom moved. All the others leave it out.", "The hull is built from a list of measured and predicted phases of these elements, in the same method. Most of those were relaxed by a learned potential and then loosely by DFT, which in a few left the potential's cell as it was.", "In our tests the cohesive energies of 22 transition metals missed by 0.4 eV per atom on average, and a compound carries its elements' errors in proportion.", "The states at the Fermi level are averaged over about 0.1 eV.", "The formation energy is relative to fcc Ca, fcc Pd (ferromagnetic in r²SCAN, unlike the real metal; the moments lower that metal by about 10 meV per Pd atom) and grey Sn.", "r²SCAN puts grey tin, the reference for Sn, about 0.1 eV per atom too far below white tin, the metal (against the real difference in Mehl et al., arXiv:2010.07168). So a metal's formation energy can be about 0.1 eV too high for each Sn atom, as our fit to measured intermetallics also finds, with a wide scatter. That changes its energy above the hull only where elemental Sn is a competing phase."], "values": {"formation_energy_eV_per_atom": -0.814, "energy_above_hull_meV_per_atom": 0, "cohesive_energy_eV_per_atom": 3.94, "band_gap_eV": 0.0, "states_at_fermi_level_per_eV_per_atom": 0.2, "unenhanced_sommerfeld_coefficient_mJ_per_K2_per_mol_of_atoms": 0.48, "density_g_per_cm3": 5.9, "volume_Å3_per_atom": 23.19, "magnetic_order": "none", "formation_energy_with_spin_orbit_eV_per_atom": -0.81, "band_gap_with_spin_orbit_eV": 0.0, "states_at_fermi_level_with_spin_orbit_per_eV_per_atom": 0.21, "dimensions_of_bonding": 3, "is_polar": true, "nearest_neighbours_Å": {"Pd–Sn": 2.64, "Ca–Pd": 3.04}, "neighbours": {"Ca": "6 Pd at 3.04 to 3.26 Å, 4 Sn (1 at 3.35, 2 at 3.45 and 1 at 3.62 Å) and 5 Ca (2 at 3.63, 1 at 3.76 and 2 at 3.82 Å)", "Pd": "2 Sn at 2.64 and 2.67 Å, 2 Pd at 2.90 Å and 6 Ca at 3.04 to 3.26 Å", "Sn": "4 Pd (2 at 2.64 and 2 at 2.67 Å) and 8 Ca (2 at 3.35, 4 at 3.45 and 2 at 3.62 Å) [distorted icosahedron]"}, "lowest_mixture_of_other_formulas": [{"formula": "Ca3Pd2Sn2", "space_group": "Pbcm", "share_of_atoms": 0.7, "formation_energy_eV_per_atom": -0.848, "structure_is_from": "Alexandria"}, {"formula": "CaPd2", "space_group": "Fd-3m", "share_of_atoms": 0.3, "formation_energy_eV_per_atom": -0.716, "structure_is_from": "the Materials Project"}], "energy_above_that_mixture_meV_per_atom": -5}, "structure": {"cell": {"a": 10.145, "b": 16.155, "c": 5.66}, "sites": [["Ca", "16b", 0.0812, 0.2017, 0], ["Pd", "16b", 0.0825, 0.1248, 0.5104], ["Sn", "8a", 0, 0, 0.2397]], "relaxed_in": "r²SCAN", "before_relaxation": {"source": "a guess, made by putting other elements into another crystal's structure, and relaxing or resizing it with learned potentials", "space_group": "Fdd2", "cell": {"a": 10.051, "b": 16.353, "c": 5.641}, "sites": [["Ca", "16b", 0.0805, 0.2006, 0], ["Pd", "16b", 0.079, 0.126, 0.508], ["Sn", "8a", 0, 0, 0.2406]]}}, "notes_on_the_results": {"notes": ["Another structure of this formula, one from OQMD in space group C2/c, lies 3 meV per atom below the crystal, which counts as a tie, and its volume is about 2% smaller.", "The relaxed crystal is itself among the listed phases, one built by analogy with a form of Ca₂Pd₂Ge.", "No lower state came from starting with parallel spins.", "It has no gap, as the valence and conduction bands overlap, by at least 0.46 eV.", "With spin–orbit coupling it has no gap, as the valence and conduction bands overlap by at least 0.45 eV. Without it there is none, as they overlap by at least 0.46 eV. The two overlaps come from different k-points, so a change in them needn't all be the coupling's."]}, "run_times": {"relaxation_and_ground_state": ["The learned potential PET-MAD, first guess at the structure, which DFT may not use (10 atoms): 11 s on 4 vCPUs (AMD EPYC).", "r²SCAN single point, 5 runs (10 atoms): from 16 s (48 k-points, spin-polarised) to 44 s (405 k-points) on 4 vCPUs (AMD EPYC), summing to 2.5 min.", "r²SCAN relaxation (10 atoms, 192 k-points, 5 steps): 18 s on 16 vCPUs (AMD EPYC).", "r²SCAN single point with band energies, 2 runs (10 atoms, 192 k-points): 25 s (bands at 200 k-points) and 45 s (bands at 572 k-points) on 16 vCPUs (AMD EPYC).", "r²SCAN single point with band energies, 2 runs (10 atoms, 192 k-points): 31 s (bands at 15 k-points) and 34 s (bands at 17 k-points) on 4 vCPUs (AMD EPYC).", "r²SCAN single point with density of states (10 atoms, 75 k-points, 600-point k-mesh for the density of states): 15 s on 16 vCPUs (AMD EPYC).", "r²SCAN+SOC single point with density of states (10 atoms, 75 k-points, 600-point k-mesh for the density of states): 41 s on 16 vCPUs (AMD EPYC).", "r²SCAN+SOC single point with band energies (10 atoms, 75 k-points, bands at 11 k-points): 18 s on 16 vCPUs (AMD EPYC).", "Together these used 58 vCPU-minutes."]}}